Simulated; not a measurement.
{"formula": "MgGa3", "space_group": "Pmm2", "property": "electric field gradients and quadrupole couplings", "method": {"name": "r²SCAN", "program": "dft", "known_error": "In our tests on 74 crystals, 83 quadrupole couplings of various elements lay typically 10% from the measured ones, and within 25% four times in five, though small ones can be far off."}, "notes": ["The gradients are for atoms at rest. Vzz is the tensor's principal value of largest size. A coupling is the size of eQVzz/h, for the isotope's tabulated quadrupole moment Q (Stone, IAEA, INDC(NDS)-0833, 2021). A site's number counts its element's sites in the structure's order."], "caution": "Some of these results are doubtful; see the notes after them.", "values": {"sites": {"Mg": {"Vzz_1e21_V_per_m2": -0.24, "asymmetry": 0.84, "isotope": "25Mg", "quadrupole_coupling_size_MHz": 1.14, "highest_NQR_line_MHz": 0.311}, "Ga1": {"Vzz_1e21_V_per_m2": 2.95, "asymmetry": 0.41, "Vzz_axis": "along a", "isotope": "69Ga", "quadrupole_coupling_size_MHz": 12.2, "highest_NQR_line_MHz": 6.27}, "Ga2": {"Vzz_1e21_V_per_m2": -5.06, "asymmetry": 0.03, "Vzz_axis": "along c", "isotope": "69Ga", "quadrupole_coupling_size_MHz": 20.9, "highest_NQR_line_MHz": 10.5}, "Ga3": {"Vzz_1e21_V_per_m2": -3.01, "asymmetry": 0.66, "Vzz_axis": "along b", "isotope": "69Ga", "quadrupole_coupling_size_MHz": 12.5, "highest_NQR_line_MHz": 6.67}}}, "structure": {"cell": {"a": 3.276, "b": 4.702, "c": 4.752}, "sites": [["Mg", "1a", 0, 0, 0], ["Ga", "1b", 0, 0.5, 0.3577], ["Ga", "1c", 0.5, 0, 0.4978], ["Ga", "1d", 0.5, 0.5, 0.8423]], "relaxed_in": "r²SCAN", "starting_structure": "a calculated one from the Alexandria database"}, "ground_state": {"method": "r²SCAN", "program": "dft", "energy_above_hull_meV_per_atom": 133, "magnetic_order": "none"}, "notes_on_the_results": {"notes": ["By Löwdin's projections, Ga1's p orbital along the axis of Vzz holds 0.57 electrons, and the two across it 0.71 each on average; Ga2's p orbital along the axis of Vzz holds 0.94 electrons, and the two across it 0.65 each on average; Ga3's p orbital along the axis of Vzz holds 0.86 electrons, and the two across it 0.67 each on average. These counts move charge from anions to cations, so they compare only between sites with like neighbours, and to about 0.03 electron. In our tests such counts followed large changes of a gradient, but not always those of about 10%.", "At Mg, a coarser mesh of k-points may change the gradient by up to a quarter, or by 0.04 × 10²¹ V/m² where it is small.", "Where the asymmetry is near 1, Vzz's sign and axis say little.", "The remaining notes are on the crystal's structure and ground state.", "Another structure of this formula, one from the Materials Project in space group Pm-3m, lies 54 meV per atom below the crystal."]}, "run_times": {"this_property": ["r²SCAN single point with electric field gradients, 2 runs (4 atoms): 11 s (5,184 k-points) and 18 s (13,600 k-points) on 16 vCPUs (AMD EPYC).", "r²SCAN single point (4 atoms, 2,800 k-points): 42 s on 4 vCPUs (Intel Xeon).", "Together these used 11 vCPU-minutes."]}}